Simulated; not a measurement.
{"material": "amorphous Lu₁O₁.₀₉N₀.₂₇ on 4H-SiC", "family": "amorphous insulators on GaN and silicon carbide", "design": {"channel": "4H-SiC", "host": "Lu", "guest": null, "share": 0.2, "nitrogen": 0.2}, "what": "one cell of amorphous Lu₁O₁.₀₉N₀.₂₇", "formula": "Lu44N12O48", "method": "Quenched from the melt with the learned potential PET-MAD, which also gave the vibrations, and relaxed with its cell in r²SCAN (our DFT code). The gap with vibrations is from one snapshot, so its difference from the gap at rest is noisy. A gap is at Γ. It passes over one filled level for every 20 anions, and up to as many empty ones that are spread over fewer than ten atoms. The optical permittivity is from r²SCAN in VASP.", "check_against_measurements": {"summary": "Barriers for holes were compared with 18 photoemission values from three groups, mostly of simple oxides on GaN. A change of insulator within one group's values was 0.63 eV off, against 1.03 eV for predicting no change, but among the metal oxides alone it was hardly better than predicting no change. Barriers for electrons failed the same check (1.6 eV off, no better than no change), and oxynitrides, the interface's own dipole and the other properties are unchecked.", "properties": {"barrier for holes": {"bar": "missed, with an error in a change of 0.63 eV, where 0.5 was allowed and predicting no change gives 1.03", "least_change_taken_as_resolved": "0.65 eV"}}, "failed": {"barrier for electrons": "an error in a change of 1.63 eV, against a bar of 0.50 and 1.60 for predicting no change"}}, "known_limit": "Against 12 measured cases on GaN and SiC, ten of this method's conduction edges were within about 0.8 eV, as often high as low. MgO's was about 3 eV too low, and that of an oxide of Al and Ti 1.5 eV too high. So a change in the barrier for electrons between insulators was no better than predicting none.", "caveats": ["By our own rule, a cell is partly crystallised if its cations' strongest Bragg peak is over half a perfect crystal's. Glassy ones have 0.15 to 0.4 of it, and some lie between.", "The hybrid's gaps of these glasses can miss those of real films by about 2 eV either way. Silica's is 9.9 eV against a measured 8.9 (Afanas'ev and Stesmans, 2000), and MgO's barriers on GaN are 2.3 eV for holes and 0.1 for electrons, against a measured 1.2 and 2.8 (Supardan and colleagues, 2019)."], "quench_ps": 13.8, "partly_crystallised": true, "density_g_cm3": 9.583, "optical_permittivity_zz": 4.257, "gap_ev": {"r2scan": 2.59, "hse06": 3.383, "dielectric_dependent_pbe0": 3.987, "dielectric_dependent_pbe0_with_vibrations": 3.906}, "cations": {"Lu": {"anions_around": 5.773, "median_bond_angstrom": 2.23}}, "largest_force_left_ev_angstrom": 0.047, "structure_from_learned_potential": {"lattice_angstrom": [[11.433, 0.0, 0.0], [0.0, 11.433, 0.0], [0.0, 0.0, 11.433]], "sites_fractional": [["O", 0.7664, 0.4412, 0.2747], ["Lu", 0.7255, 0.4888, 0.0691], ["Lu", 0.7247, 0.9479, 0.3403], ["Lu", 0.8456, 0.6237, 0.7815], ["O", 0.8842, 0.989, 0.6617], ["O", 0.8432, 0.0679, 0.4248], ["Lu", 0.5621, 0.4503, 0.7919], ["Lu", 0.5033, 0.297, 0.0729], ["Lu", 0.4836, 0.1046, 0.3308], ["Lu", 0.9915, 0.1488, 0.9905], ["O", 0.4352, 0.5769, 0.8649], ["N", 0.1656, 0.2563, 0.6624], ["Lu", 0.2832, 0.1175, 0.5548], ["Lu", 0.0127, 0.6389, 0.0328], ["O", 0.1361, 0.2884, 0.2184], ["O", 0.6316, 0.8937, 0.9391], ["O", 0.4711, 0.3171, 0.892], ["O", 0.3359, 0.4108, 0.1109], ["Lu", 0.4282, 0.5853, 0.0689], ["O", 0.8894, 0.1719, 0.1496], ["Lu", 0.543, 0.1449, 0.8267], ["Lu", 0.7691, 0.9274, 0.8052], ["O", 0.9744, 0.7634, 0.6481], ["O", 0.6056, 0.869, 0.4774], ["N", 0.2096, 0.8136, 0.8557], ["Lu", 0.0315, 0.8426, 0.808], ["O", 0.3377, 0.9395, 0.5212], ["Lu", 0.0463, 0.3929, 0.7531], ["O", 0.06, 0.0306, 0.8436], ["Lu", 0.5359, 0.7414, 0.8583], ["N", 0.4082, 0.6695, 0.4807], ["O", 0.6977, 0.2981, 0.0369], ["Lu", 0.5981, 0.4907, 0.3475], ["N", 0.3034, 0.9781, 0.0559], ["Lu", 0.8199, 0.6502, 0.3203], ["N", 0.4882, 0.1384, 0.5143], ["O", 0.2147, 0.5984, 0.6443], ["Lu", 0.9662, 0.8901, 0.2074], ["O", 0.0819, 0.0289, 0.2315], ["Lu", 0.0229, 0.1312, 0.6835], ["N", 0.8855, 0.2629, 0.67], ["Lu", 0.9693, 0.8995, 0.513], ["Lu", 0.3032, 0.3491, 0.2888], ["O", 0.0893, 0.0479, 0.526], ["Lu", 0.7952, 0.2481, 0.3016], ["O", 0.8156, 0.1007, 0.9083], ["Lu", 0.2024, 0.6787, 0.3128], ["O", 0.9785, 0.3086, 0.9071], ["O", 0.9504, 0.3009, 0.3967], ["Lu", 0.5037, 0.9704, 0.6064], ["O", 0.9396, 0.5507, 0.4177], ["N", 0.887, 0.7894, 0.9187], ["Lu", 0.2503, 0.7969, 0.0484], ["N", 0.3745, 0.0977, 0.7574], ["O", 0.0207, 0.4774, 0.1159], ["O", 0.8454, 0.6486, 0.1373], ["O", 0.6475, 0.0329, 0.7117], ["O", 0.2565, 0.169, 0.3757], ["O", 0.4643, 0.793, 0.69], ["Lu", 0.4854, 0.9442, 0.0671], ["O", 0.6972, 0.743, 0.7349], ["O", 0.5209, 0.9361, 0.2513], ["O", 0.5545, 0.4648, 0.1566], ["O", 0.139, 0.7686, 0.4645], ["O", 0.547, 0.1124, 0.0113], ["Lu", 0.3126, 0.2929, 0.7753], ["Lu", 0.7282, 0.1064, 0.0759], ["Lu", 0.8335, 0.4123, 0.5324], ["Lu", 0.7468, 0.7806, 0.0447], ["N", 0.879, 0.8262, 0.361], ["O", 0.7839, 0.931, 0.1545], ["Lu", 0.7949, 0.2982, 0.8453], ["Lu", 0.2978, 0.7768, 0.5925], ["O", 0.0341, 0.5921, 0.8508], ["Lu", 0.3294, 0.5035, 0.5228], ["O", 0.6372, 0.278, 0.725], ["Lu", 0.5967, 0.6961, 0.5729], ["O", 0.9375, 0.5114, 0.654], ["O", 0.4018, 0.2028, 0.1998], ["O", 0.6328, 0.6743, 0.3251], ["Lu", 0.7644, 0.1364, 0.5911], ["Lu", 0.1653, 0.3872, 0.0359], ["O", 0.4465, 0.393, 0.4074], ["Lu", 0.2354, 0.116, 0.1595], ["N", 0.7438, 0.4842, 0.8663], ["Lu", 0.0639, 0.154, 0.3691], ["O", 0.2201, 0.6046, 0.0237], ["O", 0.4284, 0.7746, 0.0064], ["O", 0.182, 0.1888, 0.9946], ["O", 0.2059, 0.4203, 0.8557], ["Lu", 0.5471, 0.3124, 0.5525], ["O", 0.6559, 0.1278, 0.2608], ["O", 0.0937, 0.7574, 0.1676], ["O", 0.4174, 0.4006, 0.6621], ["Lu", 0.2478, 0.0194, 0.8798], ["Lu", 0.0307, 0.434, 0.2956], ["Lu", 0.0497, 0.6232, 0.5527], ["N", 0.6568, 0.5119, 0.5437], ["N", 0.1966, 0.4986, 0.3745], ["O", 0.6205, 0.646, 0.0188], ["Lu", 0.2344, 0.6093, 0.8369], ["O", 0.3566, 0.7066, 0.2151], ["O", 0.7115, 0.2761, 0.4695], ["Lu", 0.4797, 0.7762, 0.3391]]}, "structure_after_r2scan": {"lattice_angstrom": [[11.507, 0.077, 0.216], [0.077, 11.57, -0.084], [0.216, -0.084, 11.243]], "sites_fractional": [["O", 0.7513, 0.4631, 0.2856], ["Lu", 0.7157, 0.4983, 0.0716], ["Lu", 0.7339, 0.9473, 0.3486], ["Lu", 0.8522, 0.6169, 0.7811], ["O", 0.903, 0.9714, 0.6759], ["O", 0.8622, 0.0533, 0.4374], ["Lu", 0.5702, 0.4507, 0.7759], ["Lu", 0.5027, 0.3043, 0.0797], ["Lu", 0.4925, 0.1001, 0.3221], ["Lu", 0.9942, 0.158, 0.9939], ["O", 0.4397, 0.5776, 0.8582], ["N", 0.1748, 0.2353, 0.6693], ["Lu", 0.2693, 0.1115, 0.5354], ["Lu", 0.0087, 0.6411, 0.0294], ["O", 0.1365, 0.2964, 0.2058], ["O", 0.6309, 0.8937, 0.9346], ["O", 0.4836, 0.3163, 0.8931], ["O", 0.3368, 0.4142, 0.117], ["Lu", 0.4245, 0.5929, 0.073], ["O", 0.8906, 0.1666, 0.1569], ["Lu", 0.5565, 0.144, 0.8336], ["Lu", 0.7612, 0.9085, 0.7874], ["O", 0.9728, 0.7491, 0.6475], ["O", 0.6084, 0.8843, 0.4801], ["N", 0.2072, 0.8102, 0.8426], ["Lu", 0.0271, 0.8491, 0.8012], ["O", 0.3528, 0.9183, 0.4943], ["Lu", 0.0546, 0.3876, 0.7524], ["O", 0.0578, 0.031, 0.8554], ["Lu", 0.5349, 0.7383, 0.8562], ["N", 0.4218, 0.6619, 0.4903], ["O", 0.6971, 0.3016, 0.0899], ["Lu", 0.5809, 0.5142, 0.356], ["N", 0.2976, 0.9811, 0.0524], ["Lu", 0.8183, 0.6512, 0.3181], ["N", 0.4655, 0.1393, 0.5065], ["O", 0.2168, 0.5998, 0.6443], ["Lu", 0.9661, 0.8943, 0.1968], ["O", 0.0779, 0.0298, 0.2267], ["Lu", 0.0239, 0.1226, 0.689], ["N", 0.8943, 0.259, 0.666], ["Lu", 0.9796, 0.8856, 0.5099], ["Lu", 0.2975, 0.3468, 0.2966], ["O", 0.0905, 0.0377, 0.5245], ["Lu", 0.7784, 0.2737, 0.2783], ["O", 0.814, 0.1188, 0.9105], ["Lu", 0.1939, 0.6748, 0.2998], ["O", 0.9778, 0.3133, 0.9075], ["O", 0.933, 0.3037, 0.3837], ["Lu", 0.4955, 0.9813, 0.6129], ["O", 0.9337, 0.5525, 0.4184], ["N", 0.8866, 0.7827, 0.9135], ["Lu", 0.2444, 0.8031, 0.0352], ["N", 0.3939, 0.0884, 0.7682], ["O", 0.0303, 0.4927, 0.128], ["O", 0.8368, 0.6446, 0.1289], ["O", 0.6541, 0.0308, 0.7014], ["O", 0.2261, 0.1771, 0.3714], ["O", 0.4674, 0.8021, 0.6908], ["Lu", 0.4797, 0.9472, 0.0594], ["O", 0.7012, 0.7377, 0.7326], ["O", 0.5213, 0.9336, 0.24], ["O", 0.5461, 0.4791, 0.1624], ["O", 0.1405, 0.7643, 0.4606], ["O", 0.5532, 0.1169, 0.0219], ["Lu", 0.3219, 0.2822, 0.7764], ["Lu", 0.7299, 0.1011, 0.0811], ["Lu", 0.8258, 0.4155, 0.5293], ["Lu", 0.743, 0.783, 0.0438], ["N", 0.8864, 0.824, 0.3539], ["O", 0.7846, 0.9301, 0.1526], ["Lu", 0.8015, 0.2971, 0.8392], ["Lu", 0.3026, 0.7742, 0.6005], ["O", 0.0359, 0.5743, 0.8536], ["Lu", 0.3352, 0.5043, 0.5272], ["O", 0.6444, 0.2716, 0.716], ["Lu", 0.6007, 0.7012, 0.5676], ["O", 0.9425, 0.5004, 0.651], ["O", 0.3996, 0.2019, 0.2046], ["O", 0.6349, 0.6919, 0.3493], ["Lu", 0.7706, 0.1417, 0.5897], ["Lu", 0.1717, 0.3947, 0.0389], ["O", 0.446, 0.3921, 0.404], ["Lu", 0.2299, 0.1219, 0.1619], ["N", 0.7418, 0.479, 0.8679], ["Lu", 0.0304, 0.1434, 0.3714], ["O", 0.2262, 0.6075, 0.0253], ["O", 0.4235, 0.7776, 0.0045], ["O", 0.1865, 0.1929, 0.9881], ["O", 0.2141, 0.4161, 0.8511], ["Lu", 0.5418, 0.3024, 0.5437], ["O", 0.6675, 0.1216, 0.2758], ["O", 0.0904, 0.7614, 0.1574], ["O", 0.4173, 0.3947, 0.6616], ["Lu", 0.2468, 0.0271, 0.8779], ["Lu", 0.0334, 0.4322, 0.3007], ["Lu", 0.0569, 0.6119, 0.5473], ["N", 0.6479, 0.5098, 0.5596], ["N", 0.1919, 0.5008, 0.3853], ["O", 0.6151, 0.6528, 0.0206], ["Lu", 0.2395, 0.6021, 0.8349], ["O", 0.3578, 0.7094, 0.2267], ["O", 0.713, 0.2712, 0.4673], ["Lu", 0.4656, 0.7979, 0.357]]}, "run_times": ["r²SCAN and HSE06 on the channel's crystal in our DFT code (8 atoms): 8 s on 16 vCPUs (Intel Xeon).", "melt, quench and vibrations of the glass with PET-MAD, 6 runs (104 atoms): 1,142 to 2,724 s each on 4 vCPUs (AMD EPYC, Intel Xeon).", "r²SCAN relaxation of the glass in our DFT code, 6 runs (104 atoms): 261 to 567 s each on 16 vCPUs (AMD EPYC, Intel Xeon).", "levels of the glass in our DFT code, once with HSE06 and twice with dielectric-dependent PBE0, 6 runs (104 atoms): 663 to 1,160 s each on 16 vCPUs (AMD EPYC, Intel Xeon).", "melt and quench of the insulator on the channel with PET-MAD, 10 runs (276 atoms): 730 to 1,706 s each on 16 vCPUs (AMD EPYC, Intel Xeon).", "r²SCAN relaxation of the stack in our DFT code, 10 runs (372 atoms): 313 to 603 s each on 16 vCPUs (AMD EPYC, Intel Xeon)."]}